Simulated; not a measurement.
{"formula": "SrClF", "space_group": "P4/nmm", "property": "relaxed structure and ground state", "method": {"name": "PBEsol", "program": "dft", "in_general": "The crystal is relaxed with density functional theory in a plane-wave PAW code, using PBEsol, a GGA functional, with spin. DFT starts from a learned potential's guess (PET-MAD or PET-OMat) where that lies near the starting structure, and from the starting structure too where the guess goes far. A few collinear magnetic orders are tried wherever a moment survives, and the relaxation keeps the starting symmetry unless such an order lowers it. All this is at 0 K, for perfectly ordered crystals, without zero-point energy, spin–orbit coupling, a Hubbard U or long-range dispersion forces."}, "structure": {"origin_choice": 2, "cell": {"a": 4.086, "c": 6.912}, "sites": [["Sr", "2c", 0.25, 0.25, 0.2013], ["Cl", "2c", 0.25, 0.25, 0.6436], ["F", "2a", 0.75, 0.25, 0]], "relaxed_in": "PBEsol", "starting_structure": "a measured one from the Crystallography Open Database", "before_relaxation": {"space_group": "P4/nmm", "origin_choice": 2, "cell": {"a": 4.126, "c": 6.958}, "sites": [["Sr", "2c", 0.25, 0.25, 0.2015], ["Cl", "2c", 0.25, 0.25, 0.6429], ["F", "2a", 0.75, 0.25, 0]]}}, "values": {"volume_Å3_per_atom": 19.23, "density_g_per_cm3": 4.09, "formation_energy_eV_per_atom": -3.314, "band_gap_eV": 5.73, "least_direct_gap_eV": 5.73, "magnetic_order": "none"}, "measured": ["Measured at an unlisted temperature: a = 4.126 Å and c = 6.958 Å (Sauvage, Acta Crystallographica B, 1974; COD 9013892). The relaxed volume is 2.6% smaller. In the measured cell, the relaxed fractional coordinates put every atom within 0.01 Å of its measured place."], "notes_on_the_results": {"notes": ["Relaxed SrClF: space group P4/nmm, 6 atoms in the primitive cell, 19.23 Å³ per atom, 4.09 g/cm³", "Neighbours: Sr has 4 F at 2.47 Å and 5 Cl (1 at 3.06 and 4 at 3.08 Å) [1 more Cl at 3.85 Å]. Cl has 5 Sr (1 at 3.06 and 4 at 3.08 Å). F has 4 Sr at 2.47 Å.", "Formation energy: −3.314 eV per atom, from fcc Sr (space group Fm-3m), Cl₂ molecules and F₂ molecules.", "Magnetism: no moments survive from a start with parallel spins.", "Band gap (PBEsol): 5.73 eV, direct, at Γ."]}, "run_times": {"this_calculation": ["PBEsol single point, 2 runs (6 atoms): 4 s (72 k-points, spin-polarised) and 5 s (384 k-points) on 4 vCPUs (Intel Xeon).", "PBEsol relaxation (6 atoms, 72 k-points, 8 steps): 5 s on 4 vCPUs (Intel Xeon).", "PBEsol single point with band energies, 2 runs (6 atoms, 72 k-points): 3 s (bands at 3 k-points) and 5 s (bands at 70 k-points) on 4 vCPUs (Intel Xeon).", "Together these used 88 vCPU-seconds."]}}